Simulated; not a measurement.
{"formula": "K3Ta2AsS11", "space_group": "Cc", "property": "relaxed structure and ground state", "method": {"name": "PBEsol", "program": "dft", "in_general": "The crystal is relaxed with density functional theory in a plane-wave PAW code, using PBEsol, a GGA functional, with spin. DFT starts from a learned potential's guess (PET-MAD or PET-OMat) where that lies near the starting structure, and from the starting structure too where the guess goes far. A few collinear magnetic orders are tried wherever a moment survives, and the relaxation keeps the starting symmetry unless such an order lowers it. All this is at 0 K, for perfectly ordered crystals, without zero-point energy, spin–orbit coupling, a Hubbard U or long-range dispersion forces."}, "values": {"volume_Å3_per_atom": 24.26, "density_g_per_cm3": 3.65, "formation_energy_eV_per_atom": -0.863, "band_gap_eV": 1.75, "least_direct_gap_eV": 1.83, "magnetic_order": "none"}, "structure": {"cell": {"a": 14.277, "b": 12.515, "c": 9.361, "beta": 99.46}, "sites": [["K", "4a", 0, 0.0668, 0], ["K", "4a", 0.1179, 0.4157, 0.7576], ["K", "4a", 0.2443, 0.0739, 0.6618], ["Ta", "4a", 0.2007, 0.23, 0.2773], ["Ta", "4a", 0.386, 0.2957, 0.091], ["As", "4a", 0.4638, 0.1579, 0.8218], ["S", "4a", 0.0364, 0.1658, 0.6815], ["S", "4a", 0.0957, 0.3063, 0.0704], ["S", "4a", 0.1174, 0.3464, 0.4292], ["S", "4a", 0.1319, 0.0786, 0.3318], ["S", "4a", 0.2051, 0.2085, 0.0173], ["S", "4a", 0.2987, 0.4624, 0.0365], ["S", "4a", 0.3057, 0.4079, 0.2477], ["S", "4a", 0.3336, 0.2507, 0.4796], ["S", "4a", 0.3683, 0.1663, 0.3026], ["S", "4a", 0.4, 0.3209, 0.8337], ["S", "4a", 0.3968, 0.103, 0.0171]], "relaxed_in": "PBEsol", "starting_structure": "a measured one from the Crystallography Open Database", "before_relaxation": {"space_group": "Cc", "cell": {"a": 14.257, "b": 12.415, "c": 9.451, "beta": 100.12}, "sites": [["K", "4a", 0, 0.0671, 0], ["K", "4a", 0.1236, 0.4172, 0.7559], ["K", "4a", 0.2477, 0.0752, 0.6657], ["Ta", "4a", 0.2015, 0.2287, 0.2781], ["Ta", "4a", 0.3895, 0.2894, 0.094], ["As", "4a", 0.4659, 0.1484, 0.8279], ["S", "4a", 0.0386, 0.1686, 0.6828], ["S", "4a", 0.0967, 0.3052, 0.0686], ["S", "4a", 0.1202, 0.3489, 0.4289], ["S", "4a", 0.1321, 0.0787, 0.3321], ["S", "4a", 0.2045, 0.2043, 0.0201], ["S", "4a", 0.3028, 0.4581, 0.035], ["S", "4a", 0.3089, 0.4073, 0.2439], ["S", "4a", 0.336, 0.2475, 0.4804], ["S", "4a", 0.3691, 0.1612, 0.3073], ["S", "4a", 0.3999, 0.3108, 0.8359], ["S", "4a", 0.4057, 0.0947, 0.0237]]}}, "measured": ["Measured at 100 K: a = 14.257 Å, b = 12.415 Å, c = 9.451 Å and β = 100.12° (Bera et al., Journal of the American Chemical Society, 2008; COD 4101693). The relaxed volume is 0.2% larger. In the measured cell, the relaxed fractional coordinates put every atom within 0.15 Å of its measured place."], "notes_on_the_results": {"notes": ["Relaxed K₃Ta₂AsS₁₁: space group Cc, 34 atoms in the primitive cell, 24.26 Å³ per atom, 3.65 g/cm³", "Neighbours: K1 has 11 S at 3.21 to 3.90 Å and 1 Ta at 3.92 Å [1 more S at 4.12 Å]. K2 has 11 S at 3.19 to 3.89 Å and 1 As at 3.85 Å [1 more S at 4.15 Å]. K3 has 9 S at 3.10 to 3.85 Å and 1 As at 3.41 Å [1 more S at 3.99 Å]. Ta1 has 7 S at 2.23 to 2.72 Å [distorted TaS₇ pentagonal bipyramid]. Ta2 has 7 S at 2.23 to 2.78 Å [distorted TaS₇ pentagonal bipyramid]. As has 3 S (1 at 2.24, 1 at 2.26 and 1 at 2.30 Å) and 2 K at 3.41 and 3.85 Å. S1 and S4 have 1 Ta at 2.23 Å and 4 K at 3.10 to 3.37 Å. S2 has 1 S at 2.11 Å, 1 Ta at 2.44 Å (S–S–Ta 65°) and 3 K (1 at 3.29, 1 at 3.31 and 1 at 3.89 Å). S3 has 1 As at 2.26 Å, 1 Ta at 2.47 Å (As–S–Ta 105°) and 2 K at 3.19 and 3.38 Å. S5 has 1 S at 2.11 Å, 2 Ta at 2.46 and 2.78 Å and 4 K at 3.40 to 3.85 Å. S6 and S8 have 1 S at 2.08 to 2.09 Å, 1 Ta at 2.44 to 2.46 Å (S–S–Ta 65 to 66°) and 2 K at 3.18 to 3.41 Å. S7 and S9 have 1 S at 2.08 to 2.09 Å, 2 Ta at 2.45 to 2.72 Å and 2 K at 3.35 to 3.80 Å. S10 and S11 have 1 As at 2.24 to 2.30 Å, 1 Ta at 2.47 to 2.52 Å (As–S–Ta 89 to 92°) and 3 K at 3.53 to 3.99 Å. The shortest Ta–Ta distance is 3.50 Å and K–K 3.98 Å.", "Formation energy: −0.863 eV per atom, from bcc K (space group Im-3m), bcc Ta (space group Im-3m), grey As (space group R-3m) and orthorhombic S₈ (space group Fddd).", "Magnetism: no moments survive from a start with parallel spins.", "Band gap (PBEsol): 1.75 eV, indirect, from the zone-boundary point k = (1, 0, 0) to a point near k = (0.85, 0, −0.58). At their nearest, the two edges' k-points lie 0.28 Å⁻¹ apart. The least direct gap is 1.83 eV, at a point near k = (0.74, 0.03, 0.38). Here k is in the reciprocal axes of the conventional cell."]}, "run_times": {"this_calculation": ["The learned potential PET-MAD, first guess at the structure, which DFT may not use (34 atoms): 16 s on 4 vCPUs (AMD EPYC).", "PBEsol single point (34 atoms, 12 k-points, spin-polarised): 30 s on 4 vCPUs (AMD EPYC).", "PBEsol single point (34 atoms, 48 k-points): 22 s on 16 vCPUs (Intel Xeon).", "PBEsol relaxation (34 atoms, 12 k-points, 10 steps): 84 s on 16 vCPUs (Intel Xeon).", "PBEsol single point with band energies, 3 runs (34 atoms, 12 k-points): from 48 s (bands at 59 k-points) to 55 s (bands at 60 k-points) on 16 vCPUs (Intel Xeon), summing to 2.6 min.", "Together these used 73 vCPU-minutes."]}}